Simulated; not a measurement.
{"formula": "KSn2I5", "space_group": "I4/mcm", "property": "electronic permittivity and Born charges", "method": {"name": "HSE06 perturbation theory, with the ions held, on the structure from r²SCAN+rVV10", "program": "dft", "known_error": "In our tests of HSE06 on 19 crystals without moments, the electronic permittivity was typically 2% from the measured one, and at worst 35% too low."}, "notes": ["The indices and the reflectance, at normal incidence, hold well below the gap and above the vibrations, and the polarisability is by Clausius and Mossotti's relation. A single permittivity is a mean over directions, and the single index and the reflectance follow from the mean electronic permittivity. The principal indices are listed lowest first, and the birefringence is their spread.", "Tensors have x along a and y in the plane of a and b, and a Born tensor is that of the atom at its site's listed position, with a row for each direction of the field. An element's sites are numbered in the structure's order.", "The values leave out spin–orbit coupling.", "The remaining notes are on the crystal's structure and ground state.", "The gap of a halide in r²SCAN+rVV10 is typically 25 to 35% too narrow, by our tests.", "With spin–orbit coupling a gap in r²SCAN+rVV10 is usually too narrow, so it needn't be nearer the real one than the gap without."], "caution": "Some of these results are doubtful; see the notes after them.", "values": {"electronic_permittivity": 5.85, "refractive_index": 2.42, "principal_refractive_indices": [2.202, 2.519, 2.519], "birefringence": 0.317, "reflectance_below_the_gap": 0.172, "electronic_polarisability_Å3_per_formula_unit": 44.5, "electronic_permittivity_tensor": [[6.35, 0, 0], [0, 6.35, 0], [0, 0, 4.85]], "born_charges_e": [{"site": "K", "mean": 1.46, "tensor": [[1.33, 0, 0], [0, 1.33, 0], [0, 0, 1.73]]}, {"site": "Sn", "mean": 3.65, "tensor": [[4.31, -0.41, 0], [-0.41, 4.31, 0], [0, 0, 2.35]]}, {"site": "I1", "mean": -2.38, "tensor": [[-3.35, 0.47, 0], [-0.47, -3.35, 0], [0, 0, -0.44]]}, {"site": "I2", "mean": -1.6, "tensor": [[-1.65, -0.15, -0.33], [-0.15, -1.65, -0.33], [-0.19, -0.19, -1.49]]}]}, "structure": {"cell": {"a": 8.832, "c": 15.467}, "sites": [["K", "4a", 0, 0, 0.25], ["Sn", "8h", 0.1759, 0.6759, 0], ["I", "4c", 0, 0, 0], ["I", "16l", 0.1588, 0.6588, 0.3603]], "relaxed_in": "r²SCAN+rVV10", "starting_structure": "a calculated one from the Materials Project"}, "ground_state": {"method": "r²SCAN+rVV10", "program": "dft", "energy_above_hull_meV_per_atom": 4, "magnetic_order": "none"}, "notes_on_the_results": {"notes": ["The structure's stability wasn't tested in HSE06. In r²SCAN+rVV10 a vibration at Γ is imaginary, at 31i cm⁻¹."]}, "run_times": {"this_property": ["HSE06 single point (16 atoms, 2×2×2 k-mesh): 19 s on 16 vCPUs (AMD EPYC).", "HSE06 DFPT permittivity and Born charges with their ground state (16 atoms, 2×2×2 k-mesh, further k-points of its own for the field's response): 2.1 min on 32 vCPUs (AMD EPYC).", "Together these used 72 vCPU-minutes."]}}